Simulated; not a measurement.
{"formula": "Sr2Au3Sn5", "space_group": "Ibam", "property": "electric field gradients and quadrupole couplings", "method": {"name": "r²SCAN", "program": "dft", "known_error": "These runs use's own PAW data, which differ from the ground state's."}, "notes": ["The gradients are for atoms at rest. Vzz is the tensor's principal value of largest size. A coupling is the size of eQVzz/h, for the isotope's tabulated quadrupole moment Q (Stone, IAEA, INDC(NDS)-0833, 2021). A site's number counts its element's sites in the structure's order.", "Spin–orbit coupling is left out, which can move the gradients at and beside Au and Sn. In our tests it moved some heavy elements' by next to nothing, and Bi's in Bi₂Se₃ by over half.", "The remaining notes are on the crystal's structure and ground state.", "r²SCAN puts grey tin, the reference for Sn, about 0.1 eV per atom too far below white tin, the metal (against the real difference in Mehl et al., arXiv:2010.07168). So a metal's formation energy can be about 0.1 eV too high for each Sn atom, as our fit to measured intermetallics also finds, with a wide scatter. That changes its energy above the hull only where elemental Sn is a competing phase."], "caution": "Some of these results are doubtful; see the notes after them.", "values": {"sites": {"Sr": {"Vzz_1e21_V_per_m2": 2.04, "asymmetry": 0.41, "isotope": "87Sr", "quadrupole_coupling_size_MHz": 15.1, "highest_NQR_line_MHz": 2.48}, "Au1": {"Vzz_1e21_V_per_m2": -13.6, "asymmetry": 0.24, "Vzz_axis": "along a", "isotope": "197Au", "quadrupole_coupling_size_MHz": 180, "highest_NQR_line_MHz": 90.6}, "Au2": {"Vzz_1e21_V_per_m2": -8.54, "asymmetry": 0.07, "Vzz_axis": "along a (towards a neighbouring Sn)", "isotope": "197Au", "quadrupole_coupling_size_MHz": 113, "highest_NQR_line_MHz": 56.5}, "Sn1": {"Vzz_1e21_V_per_m2": -13.2, "asymmetry": 0.04}, "Sn2": {"Vzz_1e21_V_per_m2": -14.6, "asymmetry": 0.09}, "Sn3": {"Vzz_1e21_V_per_m2": -9.56, "asymmetry": 0.13}}}, "structure": {"cell": {"a": 11.642, "b": 13.372, "c": 6.754}, "sites": [["Sr", "8j", 0.2478, 0.1264, 0], ["Au", "4a", 0, 0, 0.25], ["Au", "8j", 0.1336, 0.3726, 0], ["Sn", "4b", 0.5, 0, 0.25], ["Sn", "8g", 0, 0.2522, 0.25], ["Sn", "8j", 0.1382, 0.8866, 0]], "relaxed_in": "r²SCAN", "starting_structure": "a calculated one from the Alexandria database"}, "ground_state": {"method": "r²SCAN", "program": "dft", "energy_above_hull_meV_per_atom": 19, "magnetic_order": "none"}, "notes_on_the_results": {"notes": ["At Au1, a coarser mesh of k-points changes the gradient by 5%.", "By Löwdin's projections in the DFT code, Au1's d orbitals hold 9.67 electrons, and dxy + dx²−y² − (dxz + dyz)/2 − dz² is +0.03, with z along the axis of Vzz; Au2's d orbitals hold 9.63 electrons, and dxy + dx²−y² − (dxz + dyz)/2 − dz² is +0.01, with z along the axis of Vzz. These counts move charge from anions to cations, so they compare only between sites with like neighbours, and to about 0.03 electron. A positive imbalance makes Vzz more positive, but uneven p orbitals, which aren't counted, often outweigh it.", "The gradient at Au1 and Au2 is less sure than the known error says. Those of linear gold(I) were 11 to 38% too small, and those of square-planar gold(III) up to 1.9 mm/s off, most of all where the measured one is near zero.", "At Sr, Sn1, Sn2 and Sn3, a coarser mesh of k-points may change the gradient by up to a quarter, or by 0.04 × 10²¹ V/m² where it is small."]}, "run_times": {"this_property": ["r²SCAN single point with electric field gradients (20 atoms, 360 k-points): 1.9 min on 4 vCPUs (Intel Xeon).", "r²SCAN single point with electric field gradients on a coarser k-mesh as a check (20 atoms, 192 k-points): 2.0 min on 4 vCPUs (Intel Xeon).", "r²SCAN single point (20 atoms, 192 k-points): 84 s on 16 vCPUs (Intel Xeon).", "Together these used 38 vCPU-minutes."]}}